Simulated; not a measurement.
{"formula": "SrCd2As2", "space_group": "P-3m1", "property": "Seebeck coefficient against doping and temperature", "of": {"carriers": "electrons"}, "method": {"name": "Boltzmann equation at a constant relaxation time, on r²SCAN's bands with spin–orbit coupling and without rVV10", "program": "The DFT code and BoltzTraP2 26.3.1", "known_error": "In our tests on 18 doped crystals with gaps under 1 eV in r²SCAN, it missed 76 measured coefficients by 24 μV/K in the median, and nine in ten by under 100."}, "notes": ["BoltzTraP2 interpolated the bands from 105 k-points that symmetry leaves distinct, and misses further points near the edges by about 5 meV.", "Each mass is that of one parabolic band with as many electrons and the same conductivity or Seebeck coefficient. Those are of the electrons alone, and count the undoped crystal's own among them.", "The values without an axis are for grains of all orientations side by side.", "While one sign of carrier conducts, the coefficient depends on how the relaxation time changes with energy, and not on its length. The second set of values has scattering in proportion to the density of states, which in doped crystals missed measurements by more, nearly always falling short, and sometimes had the wrong sign.", "Doping only moves the Fermi level in the static crystal's bands, which is crude at 10²¹ per cm³. Phonon drag and polarons are left out, and whether the crystal can be so doped or so heated isn't calculated."], "caution": "Some of these results are doubtful; see the notes after them.", "structure": {"cell": {"a": 4.454, "c": 7.401}, "sites": [["Sr", "1a", 0, 0, 0], ["Cd", "2d", "1/3", "2/3", 0.3682], ["As", "2d", "1/3", "2/3", 0.7499]], "relaxed_in": "r²SCAN+rVV10", "starting_structure": "a calculated one from the Materials Project"}, "values": {"net_doping_per_cm3": [1e+18, 1e+19, 1e+20, 1e+21], "seebeck_coefficient_microvolt_per_K": {"300 K": [-216, -118, -47, null], "600 K": [-374, -214, -89, null], "900 K": [-414, -279, -127, null]}, "seebeck_coefficient_with_scattering_by_density_of_states_microvolt_per_K": {"300 K": [-128, -8, -23, null], "600 K": [-236, -78, -40, null], "900 K": [-305, -144, -54, null]}, "seebeck_coefficient_by_axis_microvolt_per_K": {"a": {"300 K": [-223, -124, -45, null], "600 K": [-381, -217, -87, null], "900 K": [-427, -280, -124, null]}, "c": {"300 K": [-166, -33, -106, null], "600 K": [-290, -146, -153, null], "900 K": [-234, -265, -188, null]}}, "conductivity_over_relaxation_time_1e18_per_ohm_m_s": {"300 K": [0.28, 2.1, 15, null], "600 K": [0.21, 1.9, 14, null], "900 K": [0.2, 1.6, 13, null]}, "conductivity_over_relaxation_time_by_axis_1e18_per_ohm_m_s": {"a": {"300 K": [0.37, 3.0, 21, null], "600 K": [0.29, 2.7, 20, null], "900 K": [0.28, 2.3, 19, null]}, "c": {"300 K": [0.11, 0.39, 1.5, null], "600 K": [0.049, 0.3, 1.8, null], "900 K": [0.04, 0.25, 2.1, null]}}, "undoped_seebeck_coefficient_microvolt_per_K": {"600 K": -385, "900 K": -267}, "undoped_seebeck_coefficient_with_scattering_by_density_of_states_microvolt_per_K": {"600 K": -521, "900 K": -357}, "undoped_seebeck_coefficient_by_axis_microvolt_per_K": {"a": {"600 K": -452, "900 K": -333}, "c": {"600 K": 94, "900 K": 228}}, "undoped_conductivity_over_relaxation_time_1e18_per_ohm_m_s": {"600 K": 0.005, "900 K": 0.086}, "undoped_conductivity_over_relaxation_time_by_axis_1e18_per_ohm_m_s": {"a": {"600 K": 0.0066, "900 K": 0.11}, "c": {"600 K": 0.0018, "900 K": 0.03}}, "undoped_carriers_of_each_sign_per_cm3": {"600 K": 1.8e+16, "900 K": 3.8e+17}, "fermi_level_above_the_conduction_band_bottom_eV": {"300 K": [0.02, 0.12, 0.3, null], "600 K": [-0.06, 0.08, 0.28, null], "900 K": [-0.17, 0.01, 0.26, null]}, "conductivity_mass_in_electron_masses": {"300 K": [0.1, 0.13, 0.19, null], "600 K": [0.13, 0.15, 0.2, null], "900 K": [0.16, 0.17, 0.21, null]}, "seebeck_mass_in_electron_masses": {"300 K": [0.11, 0.21, 0.34, null], "600 K": [0.2, 0.25, 0.34, null], "900 K": [0.27, 0.29, 0.35, null]}, "highest_power_factor_over_relaxation_time_1e10_W_per_m_K2_s": {"300 K": 4.5, "600 K": 12, "900 K": 22}, "doping_at_that_power_factor_per_cm3": {"300 K": 4e+19, "600 K": 5e+19, "900 K": 8e+19}, "seebeck_coefficient_at_that_power_factor_microvolt_per_K": {"300 K": -85, "600 K": -124, "900 K": -138}, "with_a_coefficient_of_at_least_100_microvolt_per_K": {"highest_power_factor_over_relaxation_time_1e10_W_per_m_K2_s": {"300 K": 4.1}, "doping_at_that_power_factor_per_cm3": {"300 K": 2e+19}, "seebeck_coefficient_at_that_power_factor_microvolt_per_K": {"300 K": -101}}, "gap_of_these_bands_eV": 0.63}, "ground_state": {"method": "r²SCAN+rVV10", "program": "dft", "energy_above_hull_meV_per_atom": 0, "magnetic_order": "none"}, "notes_on_the_results": {"notes": ["The undoped crystal's own electrons and holes change the coefficient by 10 μV/K or more up to 10¹⁸ per cm³ at 900 K, and the second set's often at heavier doping and lower temperature too. Those values hang on the gap, and on giving electrons and holes the same relaxation time. r²SCAN usually makes a gap too narrow. HSE06 gives these bands a gap of 0.84 eV.", "The bands have a gap of 0.63 eV, against a gap of 0.73 eV without spin–orbit coupling.", "Within 0.3 eV of their bottom, the conduction bands have minima at Γ (one valley) and at Γ (one valley, 0.25 eV higher).", "The undoped values hang on the gap, and the coefficient above all on the assumption that electrons and holes have the same relaxation time. At 600 K they hold only for a perfect crystal, since a real one's defects can outnumber so few carriers. At 300 K the gap is too wide for the sums to give them.", "A null Seebeck coefficient at one doping is where the Fermi level would lie over 0.5 eV beyond the gap, which wasn't calculated.", "The highest power factor is sought among the dopings of 10¹⁷ to 10²¹ per cm³ that give the coefficient the carriers' own sign, and leave the Fermi level within 0.5 eV of the gap. At 300 K its coefficient is under 100 μV/K in size, so the carriers' own conduction of heat would leave a poor thermoelectric.", "The remaining notes are on the crystal's structure and ground state.", "At its size, the gap in r²SCAN+rVV10 is typically 20 to 40% too narrow, by our tests, and can be under half the real one."]}, "run_times": {"this_property": ["r²SCAN single point, 2 runs (5 atoms): 4 s (75 k-points) and 8 s (375 k-points) on 4 vCPUs (AMD EPYC).", "r²SCAN single point with band energies, 2 runs (5 atoms, 240 k-points): 6 s (bands at 3 k-points) and 12 s (bands at 139 k-points) on 4 vCPUs (AMD EPYC).", "r²SCAN+SOC single point with band energies, 2 runs (5 atoms, 196 k-points): 8 s (bands at 64 k-points) and 11 s (bands at 44 k-points) on 16 vCPUs (AMD EPYC).", "r²SCAN+SOC single point with band energies, 2 runs (5 atoms, 196 k-points): 16 s (bands at 16 k-points) and 16 s (bands at 9 k-points) on 4 vCPUs (AMD EPYC).", "BoltzTraP2, band interpolation and Boltzmann transport (5 atoms, 6 bands, 105 irreducible k-points): 13 s on 4 vCPUs (AMD EPYC).", "BoltzTraP2, band interpolation and search for valleys (5 atoms, 6 bands, 105 irreducible k-points): 12 s on 4 vCPUs (AMD EPYC).", "Together these used 11 vCPU-minutes."]}}